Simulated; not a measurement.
{"formula": "Li2CuIBr2", "space_group": "Cmc2_1", "property": "relaxed structure and formation energy", "method": {"name": "r²SCAN+rVV10", "program": "dft"}, "notes": ["A learned potential took the relaxation's first steps, and DFT finished it. No distortion of lower symmetry was looked for, except any that an order of spins or orbitals brings, so the crystal may be unstable against one.", "The values with spin–orbit coupling rest on a further run, with no atom moved. All the others leave it out.", "The hull is built from a list of measured and predicted phases of these elements, in the same method. Most of those were relaxed by a learned potential and then loosely by DFT, which in a few left the potential's cell as it was.", "In our tests the cohesive energies of 22 transition metals missed by 0.4 eV per atom on average, and a compound carries its elements' errors in proportion.", "The formation energy is relative to bcc Li, fcc Cu, solid I₂ and solid Br₂.", "Our list of phases has no other structure of this formula, so none was compared.", "r²SCAN binds monovalent Cu in halides too weakly against divalent Cu and the metal, by 0.3 to 0.5 eV for each Cu atom in our tests against measurement. So it makes the real CuCl, CuBr and CuI unstable, and halides with less Cu too stable.", "r²SCAN+rVV10 puts Cu's and Ag's filled d levels too high, so such a compound's gap is typically 1 to 2 eV too narrow, and can close."], "structure": {"cell": {"a": 12.349, "b": 7.226, "c": 6.883}, "sites": [["Li", "8b", 0.1784, 0.1527, 0], ["Cu", "4a", 0, 0.3305, 0.4816], ["I", "4a", 0, 0.3341, 0.8549], ["Br", "8b", 0.1645, 0.1686, 0.364]], "relaxed_in": "r²SCAN+rVV10", "before_relaxation": {"source": "a calculated one from the Alexandria database", "space_group": "Cmc2_1", "cell": {"a": 12.577, "b": 7.358, "c": 6.982}, "sites": [["Li", "8b", 0.1775, 0.1562, 0], ["Cu", "4a", 0, 0.3299, 0.483], ["I", "4a", 0, 0.3382, 0.8539], ["Br", "8b", 0.1641, 0.1666, 0.3664]]}}, "values": {"formation_energy_eV_per_atom": -1.154, "energy_above_hull_meV_per_atom": 68, "cohesive_energy_eV_per_atom": 3.12, "band_gap_eV": 2.92, "gap_is_direct": true, "least_direct_gap_eV": 2.92, "density_g_per_cm3": 3.94, "volume_Å3_per_atom": 25.59, "magnetic_order": "none", "formation_energy_with_spin_orbit_eV_per_atom": -1.147, "band_gap_with_spin_orbit_eV": 2.87, "least_direct_gap_with_spin_orbit_eV": 2.87, "dimensions_of_bonding": 3, "is_polar": true, "nearest_neighbours_Å": {"Cu–Br": 2.48, "Li–Br": 2.51, "Cu–I": 2.57}, "neighbours": {"Li": "3 Br at 2.51 Å and 1 I at 2.75 Å [LiBr₃I tetrahedron, angles 104 to 114°]", "Cu": "2 Br at 2.48 Å and 2 I at 2.57 and 2.58 Å [CuBr₂I₂ tetrahedron]", "I": "2 Cu at 2.57 and 2.58 Å and 2 Li at 2.75 Å", "Br": "1 Cu at 2.48 Å and 3 Li at 2.51 Å"}, "shortest_distances_of_other_pairs_Å": {"Li–Cu": 3.98}, "lowest_mixture_of_other_formulas": [{"formula": "LiBr", "space_group": "Fm-3m", "share_of_atoms": 0.667, "formation_energy_eV_per_atom": -1.736, "structure_is_from": "the Materials Project"}, {"formula": "Cu4I5", "space_group": "I-4", "share_of_atoms": 0.3, "formation_energy_eV_per_atom": -0.215, "structure_is_from": "OQMD"}, {"formula": "Cu", "share_of_atoms": 0.033}], "energy_above_that_mixture_meV_per_atom": 68}, "notes_on_the_results": {"notes": ["Through its 1 I and 3 Br, Li shares corners with 7 Li (Li–Br/I–Li 106 to 110°) and 5 Cu. Through its 2 I and 2 Br, Cu shares corners with 10 Li and 2 Cu (Cu–I–Cu 110°).", "No moments survive from a start with parallel spins.", "The band gap is direct, at Γ."], "on_the_method": {"known_error": "On compounds with a large volume per atom in our tests, it missed measured formation enthalpies by 0.06 eV per atom and volumes by 1.7% on average. Its competing phases and elements may have used any of our builds. Put on one zero, their energies agreed within 0.13 meV per atom in nine of ten, but about one magnetic run in fifty ended in another state."}}, "run_times": {"relaxation_and_ground_state": ["The learned potential PET-MAD, first guess at the structure, which DFT may not use (12 atoms): 13 s on 4 vCPUs (AMD EPYC).", "r²SCAN+rVV10 single point, 3 runs (12 atoms): from 13 s (3×3×3 k-mesh) to 26 s (120 k-points) on 4 vCPUs (Intel Xeon), summing to 60 s.", "r²SCAN+rVV10 relaxation (12 atoms, 36 k-points, 5 steps): 33 s on 4 vCPUs (Intel Xeon).", "r²SCAN+rVV10 single point with band energies (12 atoms, 36 k-points, bands at 55 k-points): 14 s on 16 vCPUs (Intel Xeon).", "r²SCAN+rVV10 single point with band energies (12 atoms, 36 k-points, bands at 10 k-points): 22 s on 4 vCPUs (Intel Xeon).", "r²SCAN+rVV10+SOC single point with band energies (12 atoms, 3×3×3 k-mesh, bands at 11 k-points): 11 s on 16 vCPUs (Intel Xeon).", "Together these used 15 vCPU-minutes."]}}